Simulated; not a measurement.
{"film": "amorphous LaAlO₃", "guest": "Na", "method": "Plane-wave PAW DFT in our DFT code, at Γ, in fixed periodic cells with one added atom of the guest. Many starts were proposed by a learned potential, and r²SCAN found every structure here, with a cutoff of 330 eV, coarse grids and a held total spin. Energies are single points at those structures, with a free spin and the program's search for lower electronic states, in r²SCAN, r²SCAN+rVV10 and PBEsol at 570 eV, and in HSE06 and DD-PBE0 at 510 eV. (The cutoffs are smooth, and the program's warnings quote their upper ends, 10% higher.) Another method may prefer another site, spin or path than r²SCAN's. DD-PBE0 is PBE0 with 1/ε∞ of exact exchange, here 0.29. A full shell with a wide gap was tested for a magnetic state only in r²SCAN. There is no spin–orbit coupling, and no thermal or zero-point term. A cell's highest filled and lowest empty Kohn–Sham levels are given where they lie at the guest, shifted for its images, which can put them outside the gap.", "cells": "The film is modelled by 6 periodic cells, with no surface, which were chosen from 8 for a low energy and a wide gap. First the learned potential PET-MAD-S 1.6 quenched them from the melt at a median rate of about 60 K/ps, with springs to keep hot anions from pairing. r²SCAN, in an earlier build of our DFT code, then aged each by keeping whichever of over 100 local disturbances lowered it, and r²SCAN+rVV10 relaxed it to zero stress. This record uses 2 of them.", "check_against_measurements": "We found no measured energy of solution or charge level to check these against. Ten ions' bonds in silica, two silicate glasses and As₂Se₃ were a mean of 3.7% from those in X-ray absorption, and mostly too long, which missed our mark of 3%. The measured ions have compensating charges nearby, which these lack, and six are in a glass of another composition.", "known_errors": "Cells scatter by a median 0.14 eV, and in 10 trials another seed's first search moved the stablest energy by a mean of 0.15 eV (each about 6% of a typical one), and at worst by 0.65 eV. In cells four times as large, 9 energies at charge +1 moved by a mean of 0.02 eV (about 1%), 16 at +2 by 0.10 eV (2%), and 10 at higher charges by 0.25 eV (5%), and at worst by 0.53 eV. About a tenth of charged sites have a potential that is centred away from the guest, and can be further off. VASP's r²SCAN, at the same structures, differed from 21 energies of solution by a mean of 0.04 eV (1.5%). A search twice as hard found a site over 0.1 eV lower for 16 of 81 charges, and ended that much higher for 3. Real films have rarer and deeper sites, and other defects, than a few small cells do, and their density may differ.", "film_alone": {"atoms_in_a_cell": {"Al": 21, "La": 21, "O": 63}, "density_g_per_cm3": 4.99, "r²SCAN_permittivity_at_Γ_as_a_median_of_three_cells": {"static": 16.14, "optical": 3.48}, "gap_at_Γ_eV": {"r²SCAN": 4.15, "r²SCAN+rVV10": 4.06, "PBEsol": 3.61, "HSE06": 5.2, "DD-PBE0": 6.3}}, "definitions": "An energy of solution is that of moving one atom from its own crystal (bcc Na, relaxed in each semilocal method on a dense mesh), or from the vacuum, to the lowest site found in a cell. Any electrons go to or from the middle of that method's gap. A real contact sets another Fermi level, and each eV higher adds the charge × 1 eV, so a negative energy needn't mean that the metal dissolves. A charge is the whole cell's, and needn't be the guest's oxidation state. Its images are corrected by Kumagai and Oba's scheme. Charges from 0 to +1 were tried. A learned potential relaxed over 100 starts in a cell, in its voids and its bonds, and at each charge r²SCAN relaxed the lowest few and some others. The guest replaces no atom, so a slow reaction with the film could end lower. A charge has values only if r²SCAN leaves no loose electron, hole or spin in the film in at least half of the cells, though the film's own bonds may take up or give a pair of electrons. A level under 0 or over the gap lies in a band. Two of the film's atoms count as bonded up to 0.33 Å over their covalent radii's sum, unless both are Si, Ge, B or P and they share two or more N, O or C neighbours. A bond is listed as broken or made only if their distance also changes by over 0.5 Å, and a metal's contacts with metals, Si or Ge aren't listed.", "stablest_charge_at_mid-gap": {"r²SCAN": "+1", "r²SCAN+rVV10": "+1", "PBEsol": "+1", "HSE06": "+1", "DD-PBE0": "+1"}, "its_mean_energy_of_solution_eV": {"from_its_crystal": {"r²SCAN": -1.03, "r²SCAN+rVV10": -1.19, "PBEsol": -0.98}, "from_the_free_atom": {"r²SCAN": -2.11, "r²SCAN+rVV10": -2.33, "PBEsol": -2.14, "HSE06": -2.06, "DD-PBE0": -2.15}}, "references'_moments_μB": {"the_free_atom": 1.0}, "methods_agree_on": {"the_sign_from_its_crystal": true, "the_sign_from_the_free_atom": true}, "by_charge": {"+1": {"mean_from_its_crystal_eV": {"r²SCAN": -1.03, "r²SCAN+rVV10": -1.19, "PBEsol": -0.98}, "mean_from_the_free_atom_eV": {"r²SCAN": -2.11, "r²SCAN+rVV10": -2.33, "PBEsol": -2.14, "HSE06": -2.06, "DD-PBE0": -2.15}, "r²SCAN_lowest_sites": {"cell 1": {"from_its_crystal_eV": -1.21, "charge_correction_in_that_eV": 0.11, "film's_bonds_changed": "none", "neighbours_Å": "O 2.28, O 2.31, O 2.42, O 2.43, O 2.59, O 2.83, La 3.11", "guest's_Bader_charge_e": 0.86, "cell's_moment_μB": 0, "atoms_within_3.6_Å_of_the_guest_xyz": "O 1.47 0.85 -1.53; O -1.42 1.79 0.33; O 0.49 -2.37 0.02; O 0.89 1.01 2.03; O -2.21 -1.33 -0.27; O -1.21 0.42 -2.52; Al 0.14 1.55 -2.46; Al -1.97 -1.03 -1.98; La -2.58 0.22 1.66; La 2.66 -1.47 0.66; Al 0.58 -0.19 3.28; O -0.98 -1.01 3.09; O -0.86 -2.33 -2.55; Al 0.16 -3.27 -1.41"}, "cell 2": {"from_its_crystal_eV": -0.86, "charge_correction_in_that_eV": 0.12, "film's_bonds_changed": {"broken": {"La–O": 1}, "made": {"La–O": 1}}, "neighbours_Å": "O 2.21, O 2.21, O 2.26, O 2.34, Al 2.61, O 2.84", "guest's_Bader_charge_e": 0.85, "cell's_moment_μB": 0, "atoms_within_3.6_Å_of_the_guest_xyz": "O -1.08 -0.38 -1.89; O 1.92 0.86 -0.70; O 1.42 -1.35 1.13; O -0.37 1.87 1.36; Al -1.94 1.12 1.35; Al 2.63 -0.58 0.04; O -2.06 -0.57 1.87; O -2.66 1.25 -0.21; La 0.76 3.23 -0.15; La -2.88 -1.55 -0.58; Al -0.40 -1.04 -3.36; La 0.81 -3.45 -0.28; Al 1.61 -1.33 2.89"}}}}, "charges_with_no_value": {"0": "In r²SCAN an electron lies in the film, away from the guest, in most or all of the cells."}, "run_times": ["the guest's starting places, by geometry alone, 2 runs: 7 to 8 s each on 4 vCPUs (AMD EPYC).", "relaxations with a learned potential, and not DFT, 8 runs (106 atoms): 5 to 33 s each on one shared H100.", "relaxations at each charge, in r²SCAN at the searches' cutoff, in our DFT code, 2 runs (106 atoms): 577 to 666 s each on 8 vCPUs (AMD EPYC).", "single points in r²SCAN, then r²SCAN+rVV10, then PBEsol, with the search for lower states, in our DFT code, 4 runs (105 to 106 atoms): 85 to 130 s each on 8 vCPUs (AMD EPYC, Intel Xeon).", "single points in HSE06, then DD-PBE0, with the search for lower states, in our DFT code, 4 runs (105 to 106 atoms): 15 to 19 s each on one H200.", "relaxations of the film with the guest taken out, in r²SCAN at the searches' cutoff, in our DFT code, 2 runs (105 atoms): 100 to 133 s each on 4 vCPUs (AMD EPYC).", "the free atom in r²SCAN, in our DFT code (1 atoms): 24 s on 8 vCPUs (AMD EPYC).", "the free atom in r²SCAN+rVV10, in our DFT code (1 atoms): 30 s on 8 vCPUs (AMD EPYC).", "the free atom in PBEsol, in our DFT code (1 atoms): 10 s on 8 vCPUs (AMD EPYC).", "the free atom in HSE06, in our DFT code (1 atoms): 23 s on 8 vCPUs (AMD EPYC).", "the free atom in DD-PBE0, in our DFT code (1 atoms): 37 s on 8 vCPUs (AMD EPYC).", "the guest's own crystal, relaxed in r²SCAN, in our DFT code (1 atoms): 10 s on 8 vCPUs (AMD EPYC).", "the guest's own crystal, relaxed in r²SCAN+rVV10, in our DFT code (1 atoms): 10 s on 8 vCPUs (AMD EPYC).", "the guest's own crystal, relaxed in PBEsol, in our DFT code (1 atoms): 8 s on 8 vCPUs (AMD EPYC)."]}